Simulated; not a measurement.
{"formula": "Ti5NbFe4", "space_group": "P4/mmm", "property": "relaxed structure and formation energy", "method": {"name": "r²SCAN", "program": "dft", "known_error": "On alloys and other crystals with few anions or none in our tests, it missed measured formation enthalpies by 0.05 eV per atom and volumes by 1.5% on average. Its competing phases and elements may have used one too. Put on one zero, their energies agreed within 0.13 meV per atom in nine of ten, but about one magnetic run in fifty ended in another state."}, "notes": ["A learned potential took the relaxation's first steps, and DFT finished it. No distortion of lower symmetry was looked for, except any that an order of spins or orbitals brings, so the crystal may be unstable against one.", "The hull is built from a list of measured and predicted phases of these elements, in the same method. Most of those were relaxed by a learned potential and then loosely by DFT, which in a few left the potential's cell as it was.", "In our tests the cohesive energies of 22 transition metals missed by 0.4 eV per atom on average, and a compound carries its elements' errors in proportion.", "The states at the Fermi level are averaged over about 0.1 eV.", "A label such as Ti1 counts that element's sites, in the structure's order.", "The formation energy is relative to ω-Ti (lower in r²SCAN than its usual form), bcc Nb and ferromagnetic bcc Fe.", "Our list of phases has no other structure of this formula, so none was compared.", "r²SCAN puts the magnetic metals Cr, Fe and Co too low in energy beside many of their compounds, so one that has been made can seem unstable, most of all where that element is among its competing phases. In our tests, the formation energies of CoSb, Co₂P, Zr₂Co, HfCo₂, FeGe, FeSi and Cr₃Si lay about 0.1 to 0.2 eV per atom above measured ones, but those of Pt's alloys with Cr or Fe (CrPt₃, FePt, FePt₃ and Fe₃Pt) lay about as far below."], "values": {"formation_energy_eV_per_atom": -0.161, "energy_above_hull_meV_per_atom": 22, "cohesive_energy_eV_per_atom": 5.01, "band_gap_eV": 0.0, "states_at_fermi_level_per_eV_per_atom": 0.35, "unenhanced_sommerfeld_coefficient_mJ_per_K2_per_mol_of_atoms": 0.83, "density_g_per_cm3": 6.75, "volume_Å3_per_atom": 13.66, "magnetic_order": "none", "dimensions_of_bonding": 3, "is_polar": false, "nearest_neighbours_Å": {"Ti–Fe": 2.53, "Ti–Nb": 2.89}, "neighbours": {"Ti1": "8 Fe at 2.55 Å and 6 Ti (2 at 2.93 and 4 at 2.95 Å)", "Ti2": "8 Fe (4 at 2.55 and 4 at 2.56 Å) and 6 Ti (1 at 2.92, 1 at 2.93 and 4 at 2.95 Å)", "Ti3": "4 Fe at 2.53 Å, 4 Nb at 2.89 Å and 5 Ti (1 at 2.92 and 4 at 2.95 Å)", "Nb": "8 Ti at 2.89 Å and 4 Nb at 2.95 Å [cuboctahedron]", "Fe1": "8 Ti at 2.55 Å and 6 Fe (1 at 2.94 and 5 at 2.95 Å)", "Fe2": "8 Ti (4 at 2.53 and 4 at 2.56 Å) and 5 Fe at 2.95 Å"}, "shortest_distances_of_other_pairs_Å": {"Nb–Fe": 3.45}, "lowest_mixture_of_other_formulas": [{"formula": "TiFe", "space_group": "Pm-3m", "share_of_atoms": 0.8, "formation_energy_eV_per_atom": -0.228, "structure_is_from": "the Materials Project"}, {"formula": "Nb", "share_of_atoms": 0.1}, {"formula": "Ti", "share_of_atoms": 0.1}], "energy_above_that_mixture_meV_per_atom": 22}, "structure": {"cell": {"a": 2.947, "c": 15.729}, "sites": [["Ti", "1a", 0, 0, 0], ["Ti", "2g", 0, 0, 0.1864], ["Ti", "2g", 0, 0, 0.3723], ["Nb", "1d", 0.5, 0.5, 0.5], ["Fe", "2h", 0.5, 0.5, 0.0935], ["Fe", "2h", 0.5, 0.5, 0.2809]], "relaxed_in": "r²SCAN", "before_relaxation": {"source": "a calculated one from the Alexandria database", "space_group": "P4/mmm", "cell": {"a": 2.961, "c": 15.784}, "sites": [["Ti", "1a", 0, 0, 0], ["Ti", "2g", 0, 0, 0.1869], ["Ti", "2g", 0, 0, 0.3732], ["Nb", "1d", 0.5, 0.5, 0.5], ["Fe", "2h", 0.5, 0.5, 0.0936], ["Fe", "2h", 0.5, 0.5, 0.2813]]}}, "notes_on_the_results": {"notes": ["The relaxed crystal is itself among the listed phases, one from Alexandria.", "No lower state came from starting with parallel or opposed spins. The first, coarse run had moments, which died in the relaxation."]}, "run_times": {"relaxation_and_ground_state": ["The learned potential PET-OMat, first guess at the structure, which DFT may not use (10 atoms): 13 s on 4 vCPUs (AMD EPYC).", "r²SCAN single point, 20 runs: from 5 s (10 atoms, 507 k-points, light settings) to 3.2 min (10 atoms, 507 k-points, spin-polarised, light settings) on 4 vCPUs, summing to 15 min.", "r²SCAN single point, 9 runs (20 atoms, spin-polarised): from 13 s (196 k-points, light settings) to 80 s (324 k-points) on 16 vCPUs, summing to 4.9 min.", "r²SCAN single point (10 atoms, 676 k-points, spin-polarised): 4 s on one H100 GPU.", "r²SCAN relaxation, 3 runs (10 atoms, 5 steps): from 35 s (676 k-points) to 74 s (324 k-points, spin-polarised) on 4 vCPUs, summing to 2.5 min.", "r²SCAN relaxation, 4 runs: from 10 s (10 atoms, 676 k-points, 4 steps) to 2.2 min (20 atoms, 144 k-points, spin-polarised, 8 steps) on 16 vCPUs, summing to 4.1 min.", "r²SCAN single point, 2 runs (10 atoms, spin-polarised, light settings): 32 s (324 k-points) and 44 s (392 k-points) on 4 vCPUs.", "r²SCAN single point (20 atoms, 196 k-points, spin-polarised, light settings): 39 s on 16 vCPUs (AMD EPYC 9R45).", "r²SCAN relaxation, with its SCF unconverged (20 atoms, 144 k-points, spin-polarised): 61 s on 16 vCPUs (AMD EPYC).", "r²SCAN relaxation (20 atoms, 144 k-points, spin-polarised, 10 steps): 12 min on one H100 GPU.", "r²SCAN single point with band energies (10 atoms, 507 k-points, bands at 169 k-points): 17 s on 4 vCPUs (Intel Xeon 6975P-C).", "Together these used 4.1 vCPU-hours and 12 min of an H100."]}}